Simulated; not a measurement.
{"formula": "MoF3", "space_group": "R-3c", "property": "effective masses", "method": {"name": "r²SCAN+U without spin–orbit coupling or phonons, as the bare bands' conductivity masses, averaged over each edge's carriers at 300 K", "program": "The DFT code and BoltzTraP2 26.3.1"}, "notes": ["A carrier's mass is the harmonic mean over directions.", "The distance to the next band is the least at one k-point, among the states within 0.1 eV of the edge.", "The moments are held in their order, which a real crystal may have lost at 300 K. Another order, even of nearly the same energy, can halve or double a heavy mass.", "These masses can depend strongly on the U, and with the same U two codes differed by a quarter in one of our tests. Real carriers in such a crystal may hop as small polarons, which are left out.", "Coordinates of k are in the reciprocal axes of the conventional cell.", "The remaining notes are on the crystal's structure and ground state.", "The gap in r²SCAN+U may be too narrow, but a U on Mo or W can also open a gap in a crystal that is really a metal.", "r²SCAN+U can choose the wrong magnetic order, or give one to a crystal that really has none."], "caution": "Some of these results are doubtful; see the notes after them.", "values": {"electron_mass_mₑ": 1.3, "electron_masses_by_direction_mₑ": {"in the ab plane": 1.4, "along c": 1.2}, "electron_density_of_states_mass_mₑ": 7.4, "effective_density_of_conduction_states_at_300_K_per_cm3": 5.1e+20, "conduction_bottom_at": "zone-boundary point k = (0, 0.5, 1)", "distance_to_the_next_conduction_band_of_its_spin_eV": 0.0, "hole_mass_mₑ": 16, "hole_masses_by_direction_mₑ": {"in the ab plane": 22, "along c": 10}, "hole_density_of_states_mass_mₑ": 18, "effective_density_of_valence_states_at_300_K_per_cm3": 1.9e+21, "valence_top_at": "zone-boundary point k = (0, 0, 1.5)", "distance_to_the_next_valence_band_of_its_spin_eV": 0.04}, "structure": {"cell": {"a": 5.188, "c": 14.615}, "sites": [["Mo", "6b", 0, 0, 0], ["F", "18e", 0.3594, 0, 0.25]], "relaxed_in": "r²SCAN+U (U = 2.7 eV on Mo)", "starting_structure": "a measured one from the Crystallography Open Database"}, "ground_state": {"method": "r²SCAN+U", "program": "dft", "energy_above_hull_meV_per_atom": 0, "magnetic_order": "antiferromagnetic"}, "notes_on_the_results": {"on_the_method": {"known_error": "We have no test on magnets or on bands as narrow as its holes', whose masses depend strongly on the functional and the U, and whose real carriers often hop as small polarons."}}, "run_times": {"this_property": ["r²SCAN+U single point with band energies, 5 runs (8 atoms, 7×7×7 k-mesh, spin-polarised): from 8 s (bands at 262 k-points) to 16 s (bands at 320 k-points) on 16 vCPUs, summing to 56 s.", "BoltzTraP2, band interpolation and Boltzmann transport (8 atoms, 10 bands, 602 irreducible k-points): 13 s on 4 vCPUs (AMD EPYC).", "Together these used 16 vCPU-minutes."]}}